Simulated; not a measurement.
{"formula": "K2RuOF4", "space_group": "Pbam", "property": "band gap", "method": {"name": "HSE06, without phonons or spin–orbit coupling", "program": "dft", "known_error": "In our one test on a magnet of a 4d or 5d metal HSE06's gap was about 2 eV wider than the measured one, and in 44 magnetic insulators of 3d metals it missed by 0.7 eV on average."}, "notes": ["Whether the gap is direct is judged in the zone of the magnetic cell, which is twice as large as the crystal's primitive cell and folds its bands.", "Excitations within a partly filled d shell can absorb light far below this gap.", "An atomic sphere holds only a third to three quarters of a 4d or 5d ion's spin.", "The remaining notes are on the crystal's structure and ground state.", "r²SCAN can choose the wrong magnetic order, or give one to a crystal that really has none."], "caution": "The crystal's structure or ground state is in some doubt; see the notes after the results.", "structure": {"cell": {"a": 6.397, "b": 10.439, "c": 3.654}, "sites": [["K", "4g", 0.0786, 0.3439, 0], ["Ru", "2b", 0, 0, 0.5], ["O", "2a", 0, 0, 0], ["F", "4h", 0.0935, 0.8163, 0.5], ["F", "4h", 0.1961, 0.5437, 0.5]], "relaxed_in": "r²SCAN", "starting_structure": "a guess, made by putting other elements into another crystal's structure, and relaxing or resizing it with learned potentials"}, "values": {"band_gap_eV": 2.68, "gap_type": "direct", "least_direct_gap_eV": 2.68, "sizes_of_the_largest_moments_within_atomic_spheres_μB": {"Ru": 0.86}}, "ground_state": {"method": "r²SCAN", "program": "dft", "energy_above_hull_meV_per_atom": 0, "band_gap_eV": 1.03, "magnetic_order": "antiferromagnetic"}, "notes_on_the_results": {"notes": ["The remaining notes are on the crystal's structure and ground state.", "The ground state leaves out spin–orbit coupling, which is strong on Ru, and can change or remove the moments, and with them the order and any gap."]}, "run_times": {"this_property": ["HSE06 single point with band energies (32 atoms, 18 k-points, bands at 4 k-points, spin-polarised): 1.8 min on 16 vCPUs (Intel Xeon)."]}}